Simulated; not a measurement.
{"material": "amorphous Hf₀.₇Ta₀.₃O₂.₁₅ on Ge", "family": "amorphous insulators on silicon, germanium and other cubic channels", "design": {"channel": "Ge", "host": "Hf", "guest": "Ta", "share": 0.3, "nitrogen": 0}, "what": "one cell of amorphous Hf₀.₇Ta₀.₃O₂.₁₅", "formula": "Hf23Ta10O71", "method": "Quenched from the melt with the learned potential PET-MAD, which also gave the vibrations, and relaxed with its cell in r²SCAN (our DFT code). The gap with vibrations is from one snapshot, so its difference from the gap at rest is noisy. A gap is at Γ. It passes over one filled level for every 20 anions, and up to as many empty ones that are spread over fewer than ten atoms. The optical permittivity is from r²SCAN in VASP.", "check_against_measurements": {"summary": "This method failed its check, against internal photoemission from one group on 12 channels and photoemission from seven groups on silicon. Between channels, a change in the insulator's conduction edge over the channel's valence edge was 0.68 eV off (root mean square), where 0.5 was allowed and predicting no change gives 0.70. A change of insulator was 0.69 eV off for electrons, against 0.64, and 0.87 for holes, against 0.92. Without silica, both were about twice as far off as predicting no change. Against internal photoemission, the conduction edges of insulators other than silica lay 0.5 eV too low on silicon, on average, and 0.5 eV too high on germanium. Barriers for holes were 0.7 eV too high on average, and Al₂O₃'s and HfO₂'s on silicon 0.9 to 2.3 eV too high. Nine of the alloy channels weren't compared, SiGe among them. The channel's gap, which the barrier for electrons subtracts, is unchecked, as are the density, the permittivity and the bonds.", "properties": {}}, "caveats": ["By our own rule, a cell is partly crystallised if its cations' strongest Bragg peak is over half a perfect crystal's. Glassy ones have 0.15 to 0.4 of it, and some lie between.", "The hybrid's gaps of these glasses can miss those of real films by about 2 eV either way. Silica's is 9.9 eV against a measured 8.9 (Afanas'ev and Stesmans, 2000)."], "quench_ps": 13.8, "partly_crystallised": false, "density_g_cm3": 8.613, "optical_permittivity_zz": 4.187, "gap_ev": {"r2scan": 4.216, "hse06": 5.328, "dielectric_dependent_pbe0": 5.992, "dielectric_dependent_pbe0_with_vibrations": 5.441}, "cations": {"Hf": {"anions_around": 6.304, "median_bond_angstrom": 2.097}, "Ta": {"anions_around": 6.6, "median_bond_angstrom": 2.014}}, "largest_force_left_ev_angstrom": 0.042, "structure_from_learned_potential": {"lattice_angstrom": [[11.096, 0.0, 0.0], [0.0, 11.096, 0.0], [0.0, 0.0, 11.096]], "sites_fractional": [["O", 0.2018, 0.9598, 0.5778], ["O", 0.3481, 0.131, 0.607], ["Hf", 0.4257, 0.2693, 0.7211], ["O", 0.5406, 0.763, 0.3651], ["Hf", 0.1987, 0.1349, 0.4907], ["O", 0.1764, 0.3081, 0.4495], ["O", 0.2279, 0.8993, 0.3226], ["O", 0.7781, 0.3192, 0.9931], ["O", 0.5794, 0.9359, 0.2017], ["O", 0.7678, 0.5134, 0.5618], ["O", 0.511, 0.6572, 0.7568], ["O", 0.214, 0.3383, 0.1423], ["Hf", 0.8413, 0.4692, 0.385], ["O", 0.9805, 0.3517, 0.0517], ["O", 0.2416, 0.7034, 0.9611], ["Hf", 0.393, 0.0542, 0.9957], ["Hf", 0.219, 0.7708, 0.1176], ["O", 0.6889, 0.35, 0.4383], ["Ta", 0.1027, 0.8439, 0.4698], ["O", 0.0178, 0.1587, 0.1548], ["Hf", 0.808, 0.7431, 0.9354], ["O", 0.5639, 0.2835, 0.856], ["Hf", 0.0218, 0.9456, 0.9249], ["Hf", 0.5535, 0.8309, 0.7927], ["O", 0.4104, 0.9116, 0.8725], ["Ta", 0.2733, 0.3397, 0.3134], ["O", 0.8626, 0.9022, 0.016], ["O", 0.648, 0.6338, 0.9617], ["O", 0.3151, 0.3949, 0.6623], ["O", 0.5848, 0.5399, 0.2791], ["O", 0.4357, 0.2315, 0.0445], ["O", 0.7715, 0.7601, 0.7549], ["O", 0.7805, 0.1186, 0.082], ["Hf", 0.8753, 0.6492, 0.6194], ["O", 0.0807, 0.4979, 0.9261], ["O", 0.6471, 0.9594, 0.6986], ["Ta", 0.3825, 0.5521, 0.6742], ["Hf", 0.708, 0.5705, 0.133], ["O", 0.9863, 0.8069, 0.6051], ["O", 0.0392, 0.1314, 0.8989], ["O", 0.5812, 0.0658, 0.0001], ["Hf", 0.3655, 0.3951, 0.0331], ["Hf", 0.812, 0.9153, 0.6324], ["O", 0.9488, 0.573, 0.7671], ["Hf", 0.5469, 0.0403, 0.5563], ["O", 0.8552, 0.5749, 0.0141], ["O", 0.7944, 0.6244, 0.3049], ["Hf", 0.5745, 0.3574, 0.3006], ["O", 0.421, 0.5893, 0.5169], ["O", 0.4253, 0.3141, 0.3909], ["O", 0.9019, 0.9991, 0.782], ["O", 0.7229, 0.7595, 0.1411], ["Ta", 0.9141, 0.4472, 0.8955], ["Hf", 0.1215, 0.6457, 0.8437], ["O", 0.1739, 0.9313, 0.8185], ["O", 0.9718, 0.3156, 0.8079], ["O", 0.2418, 0.6367, 0.7098], ["O", 0.9967, 0.7871, 0.3572], ["O", 0.1001, 0.9104, 0.0883], ["Ta", 0.8676, 0.2575, 0.1491], ["O", 0.7764, 0.41, 0.2103], ["O", 0.9973, 0.4443, 0.3054], ["O", 0.8056, 0.945, 0.2618], ["Ta", 0.3024, 0.9856, 0.7239], ["Hf", 0.4213, 0.5978, 0.3361], ["O", 0.6547, 0.8638, 0.9427], ["O", 0.4017, 0.4869, 0.8796], ["O", 0.1903, 0.7073, 0.4668], ["O", 0.2597, 0.156, 0.3067], ["O", 0.451, 0.0151, 0.4123], ["Hf", 0.585, 0.497, 0.8652], ["O", 0.7529, 0.4486, 0.7976], ["Hf", 0.8688, 0.0604, 0.3873], ["Hf", 0.0857, 0.5985, 0.3441], ["O", 0.438, 0.9056, 0.6494], ["Hf", 0.1582, 0.0363, 0.2134], ["O", 0.3538, 0.1239, 0.8245], ["Hf", 0.4256, 0.8915, 0.2912], ["O", 0.6185, 0.2307, 0.1893], ["O", 0.2222, 0.1167, 0.0513], ["O", 0.0584, 0.041, 0.3833], ["Ta", 0.1211, 0.2512, 0.0037], ["O", 0.5362, 0.4344, 0.6871], ["O", 0.5744, 0.4274, 0.0439], ["Ta", 0.6236, 0.2385, 0.0157], ["O", 0.3631, 0.7198, 0.2214], ["O", 0.9921, 0.7688, 0.887], ["O", 0.7085, 0.0016, 0.4763], ["O", 0.3402, 0.9436, 0.1309], ["O", 0.5658, 0.2113, 0.6151], ["O", 0.1088, 0.6549, 0.1786], ["O", 0.9674, 0.5754, 0.4862], ["Hf", 0.6952, 0.36, 0.6283], ["O", 0.0988, 0.1738, 0.6404], ["O", 0.9142, 0.0489, 0.564], ["Hf", 0.7208, 0.7913, 0.3355], ["O", 0.8555, 0.2209, 0.3203], ["O", 0.2421, 0.3164, 0.9132], ["O", 0.7736, 0.7753, 0.5116], ["Ta", 0.706, 0.9523, 0.0898], ["O", 0.4022, 0.4425, 0.2094], ["O", 0.8206, 0.2367, 0.6581], ["Ta", 0.9571, 0.1593, 0.7243], ["O", 0.2492, 0.5123, 0.3521]]}, "structure_after_r2scan": {"lattice_angstrom": [[11.037, -0.035, -0.085], [-0.035, 11.351, -0.002], [-0.085, -0.002, 10.851]], "sites_fractional": [["O", 0.1912, 0.9615, 0.5724], ["O", 0.3461, 0.124, 0.6064], ["Hf", 0.4159, 0.2659, 0.7202], ["O", 0.5698, 0.7711, 0.3319], ["Hf", 0.1916, 0.143, 0.4893], ["O", 0.1935, 0.3124, 0.4467], ["O", 0.1735, 0.8925, 0.317], ["O", 0.7836, 0.327, 0.9839], ["O", 0.5394, 0.9622, 0.138], ["O", 0.7661, 0.5088, 0.5641], ["O", 0.5136, 0.6526, 0.7583], ["O", 0.2234, 0.333, 0.1331], ["Hf", 0.8426, 0.4675, 0.3916], ["O", 0.9866, 0.3555, 0.06], ["O", 0.2228, 0.7056, 0.9923], ["Hf", 0.4022, 0.0455, 0.0112], ["Hf", 0.1919, 0.7776, 0.1514], ["O", 0.692, 0.346, 0.4339], ["Ta", 0.0862, 0.8585, 0.4753], ["O", 0.0212, 0.1613, 0.1379], ["Hf", 0.8064, 0.7422, 0.9459], ["O", 0.5453, 0.297, 0.8591], ["Hf", 0.023, 0.938, 0.9163], ["Hf", 0.5523, 0.8261, 0.7911], ["O", 0.4099, 0.9083, 0.8763], ["Ta", 0.2907, 0.3295, 0.3065], ["O", 0.8565, 0.9092, 0.0043], ["O", 0.6511, 0.6285, 0.9689], ["O", 0.3143, 0.397, 0.657], ["O", 0.5947, 0.5375, 0.2838], ["O", 0.4508, 0.22, 0.0621], ["O", 0.7644, 0.7587, 0.7613], ["O", 0.7941, 0.1246, 0.0499], ["Hf", 0.8637, 0.6484, 0.627], ["O", 0.0898, 0.4923, 0.9299], ["O", 0.6439, 0.9547, 0.6992], ["Ta", 0.3821, 0.5502, 0.6764], ["Hf", 0.7181, 0.5706, 0.1386], ["O", 0.974, 0.8078, 0.613], ["O", 0.0545, 0.1174, 0.8882], ["O", 0.5962, 0.0771, 0.9584], ["Hf", 0.3769, 0.3804, 0.0258], ["Hf", 0.8095, 0.9131, 0.63], ["O", 0.9505, 0.5685, 0.7716], ["Hf", 0.5457, 0.0384, 0.5583], ["O", 0.863, 0.5705, 0.0161], ["O", 0.8109, 0.6216, 0.3065], ["Hf", 0.5864, 0.3567, 0.281], ["O", 0.4221, 0.6006, 0.5167], ["O", 0.4454, 0.299, 0.3779], ["O", 0.8974, 0.9992, 0.782], ["O", 0.7455, 0.7533, 0.1387], ["Ta", 0.9165, 0.4466, 0.9002], ["Hf", 0.1233, 0.6435, 0.8564], ["O", 0.1745, 0.9162, 0.812], ["O", 0.9907, 0.3052, 0.8327], ["O", 0.2443, 0.6338, 0.7196], ["O", 0.9263, 0.8745, 0.383], ["O", 0.0838, 0.9145, 0.0895], ["Ta", 0.8692, 0.2571, 0.1462], ["O", 0.7823, 0.4112, 0.2126], ["O", 0.0016, 0.4266, 0.3274], ["O", 0.7621, 0.9649, 0.2422], ["Ta", 0.3062, 0.9818, 0.7295], ["Hf", 0.4304, 0.5971, 0.3343], ["O", 0.6469, 0.8561, 0.9451], ["O", 0.4013, 0.492, 0.8823], ["O", 0.1584, 0.7168, 0.4732], ["O", 0.2673, 0.1542, 0.3054], ["O", 0.4548, 0.0002, 0.4072], ["Hf", 0.5861, 0.4987, 0.8655], ["O", 0.7527, 0.4491, 0.7975], ["Hf", 0.8683, 0.0529, 0.3851], ["Hf", 0.1002, 0.5685, 0.3689], ["O", 0.4329, 0.9014, 0.6464], ["Hf", 0.1534, 0.0453, 0.2056], ["O", 0.3635, 0.1147, 0.8287], ["Hf", 0.447, 0.8888, 0.2738], ["O", 0.6558, 0.2272, 0.1803], ["O", 0.228, 0.118, 0.0433], ["O", 0.0573, 0.0715, 0.3797], ["Ta", 0.1202, 0.2526, 0.9866], ["O", 0.5347, 0.4343, 0.6828], ["O", 0.5799, 0.4203, 0.0495], ["Ta", 0.6335, 0.2379, 0.0039], ["O", 0.3502, 0.7284, 0.2466], ["O", 0.9886, 0.7626, 0.8932], ["O", 0.7092, 0.0018, 0.4802], ["O", 0.3149, 0.9415, 0.1435], ["O", 0.5633, 0.2079, 0.6198], ["O", 0.0811, 0.6644, 0.2236], ["O", 0.9653, 0.5814, 0.4933], ["Hf", 0.6906, 0.3569, 0.6267], ["O", 0.0967, 0.1845, 0.6395], ["O", 0.9137, 0.0536, 0.5677], ["Hf", 0.7552, 0.7905, 0.3317], ["O", 0.8614, 0.2112, 0.3133], ["O", 0.2551, 0.3052, 0.8993], ["O", 0.7581, 0.7653, 0.5205], ["Ta", 0.7079, 0.9717, 0.0697], ["O", 0.4104, 0.4398, 0.2059], ["O", 0.8213, 0.2436, 0.674], ["Ta", 0.9575, 0.1568, 0.7265], ["O", 0.268, 0.504, 0.3549]]}, "run_times": ["r²SCAN and HSE06 on the channel's crystal in our DFT code (8 atoms): 44 s on 16 vCPUs (Intel Xeon).", "melt, quench and vibrations of the glass with PET-MAD, 6 runs (104 atoms): 1,465 to 3,469 s each on 4 vCPUs (AMD EPYC, Intel Xeon).", "r²SCAN relaxation of the glass in our DFT code, 6 runs (104 atoms): 164 to 480 s each on 16 vCPUs (AMD EPYC).", "levels of the glass in our DFT code, once with HSE06 and twice with dielectric-dependent PBE0, 6 runs (104 atoms): 425 to 805 s each on 16 vCPUs (AMD EPYC, Intel Xeon).", "melt and quench of the insulator on the channel with PET-MAD, 10 runs (230 atoms): 439 to 1,492 s each on 16 vCPUs (AMD EPYC, Intel Xeon).", "r²SCAN relaxation of the stack in our DFT code, 10 runs (230 atoms): 470 to 697 s each on 16 vCPUs (AMD EPYC, Intel Xeon)."]}